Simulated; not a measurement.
{"formula": "SrCaPdGa", "space_group": "Amm2", "property": "optical response and colour of a metal", "method": {"name": "r²SCAN", "program": "dft", "known_error": "In our tests on 21 metals, its reflectance near 633 nm missed the measured one by 4 percentage points in the median, but by 19 to 28 in copper, TiN and AuAl₂, and in an earlier test by 38 in VN."}, "notes": ["The spectrum is that of independent particles, without local fields or spin–orbit coupling. The free electrons' damping isn't calculated, but taken as 0.1 eV. The transitions between bands are smeared by 0.1 eV, and their lifetimes, which would smooth peaks and dips, are left out.", "A reflectance is a flat surface's at normal incidence, and the colour is that of its mirror reflection in daylight. They and ε are means over polarisations. The film is free-standing and has that mean ε, and the sunlight is AM1.5G. The sphere is far smaller than the wavelength, and a value for a range is a mean over photon energy. The dip is the lowest clear local minimum from 390 to 750 nm, and its place is only rough.", "The lowest plasmon is taken as the first energy at which ε₁ rises through zero with an ε₂ under 2, or under 5 if that zero is sharp. The strongest peak of energy loss can lie far higher."], "structure": {"cell": {"a": 4.397, "b": 4.407, "c": 11.43}, "sites": [["Sr", "2a", 0, 0, 0], ["Ca", "2b", 0.5, 0, 0.2813], ["Pd", "2b", 0.5, 0, 0.5992], ["Ga", "2a", 0, 0, 0.7081]], "relaxed_in": "r²SCAN", "starting_structure": "a calculated one from the Alexandria database"}, "values": {"unscreened_plasma_energy_of_free_electrons_eV": 4.11, "least_unscreened_plasma_energy_over_polarisations_eV": 2.4, "polarisation_of_plasmon_and_onset": "along a", "lowest_plasmon_eV": 7.1, "interband_onset_eV": null, "reflectance_percent": {"450 nm": 57, "550 nm": 61, "633 nm": 56, "650 nm": 58}, "permittivity_at_633_nm": {"ε1": -6.5, "ε2": 10}, "dip_in_reflectance": {"wavelength_nm": 600, "reflectance_percent": 54}, "interband_ε2": {"0.5 eV": 46, "0.75 eV": 33, "1 eV": 23, "1.25 eV": 19, "1.5 eV": 16, "2 eV": 9.3, "3 eV": 4.7, "5 eV": 3.2}, "plasmonic_quality_−ε1/ε2_at_633_nm": 0.65, "colour_CIELAB": {"L*": 81, "a*": -6, "b*": 2, "C*": 7}, "sunlight_absorbed_by_an_opaque_piece_percent": 38, "daylight_through_a_10_nm_film_percent": 38, "width_of_hyperbolic_range_eV": 0.0, "absorption_of_a_small_sphere_in_water_um2_per_um3": {"400 to 700 nm": 35, "700 to 1350 nm": 7.5}, "mean_interband_ε2_from_800_to_2500_nm": 25}, "ground_state": {"method": "r²SCAN", "program": "dft", "energy_above_hull_meV_per_atom": 46, "magnetic_order": "none"}, "notes_on_the_results": {"notes": ["The free electrons' plasma energy is 4.11 eV (5.3 along a, 4.1 along b and 2.4 along c). The plasmon is given for light polarised along a, where the crystal conducts best. With the transitions between bands, the lowest plasmon lies at 7.10 eV, where that polarisation's ε₁ rises through zero and ε₂, with the free electrons' part, is 1.5. By axis, the lowest plasmons are: 7.10 eV along a, none under 8 eV (a zero at 1.98 eV is too damped) along b and 7.99 eV (a zero at 0.33 eV is too damped) along c.", "For light polarised along a, the ε₂ of the transitions between bands is already over 1 at 0.3 eV, the lowest energy that is looked at, so no onset is given. A clear window, in which it stays under 1 just above the plasmon, is looked for only where the plasmon lies under 5 eV.", "At 633 nm, by axis, ε is −16 + 9.0i along a, −0.44 + 5.9i along b and −3.2 + 15i along c. Depending on the polarisation, it reflects 79% along a, 35% along b and 54% along c, a contrast of 44 points.", "Between 0.5 and 5 eV, a small sphere of it in water absorbs with its most prominent peak at 3.16 eV, where its cross-section for each volume is 77 μm² per μm³ and ε is −2.4 + 3.1i. The sphere's plasmon needs ε₁ near −3.5 and a small ε₂.", "From 5.45 eV to 8 eV, the highest that is looked at, ε₁ is negative for one polarisation and positive for another, and that is the widest of several such stretches. But to count as hyperbolic it has to be larger in size than ε₂ in both, and no such range is 0.05 eV wide. Within that stretch it comes nearest at 6.28 eV, where ε is −0.48 + 1.7i along a, 0.61 + 2.1i along b and 0.12 + 3.5i along c."]}, "run_times": {"this_property": ["r²SCAN single point with independent-particle optics (4 atoms, 576 k-points, 288-point k-mesh for the optics, 73 bands, k·p interpolation between the k-points): 66 s on 4 vCPUs (AMD EPYC)."]}}